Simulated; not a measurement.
{"compound": "Ni(C9H21Si2)2", "formula": "C18H42NiSi4", "g_per_mol": 429.6, "ligands_with_charges_guessed_from_their_bond_lengths": {"C9H21Si2": "C[Si](C)(C)C=C[CH-][Si](C)(C)C, bound by 3 C"}, "crystal": "The start is a measured structure (at 173 K, 2005, doi:10.1021/ja044308s; COD 4100055). As it's used here, it's in C2/c and is made of molecules, with 2 C18H42NiSi4 in a primitive cell.", "method": "Plane-wave PAW DFT in VASP 6.6.1, at 520 eV, without spin–orbit coupling. rev-vdW-DF2 relaxed the crystal, with its cell and in its starting symmetry unless a mode at Γ proved clearly unstable, and the free molecule. r²SCAN-D4, r²SCAN+rVV10 and, in all but the dearest crystals, PBE0-D4 are single points on those structures. The compound is taken to stay this crystal and to evaporate whole: melting, other crystal forms, the loss of a ligand and decomposition weren't calculated, so a value doesn't show that it can be sublimed. Each molecule is in a cube that keeps it over 9 Å from its images, with a dipole correction. The crystal's k-mesh is 2×2×2 for its energies, in a primitive cell of 10.9×10.9×12.3 Å, and repeats over at least 10.5 Å for its relaxation. PBE0's exact exchange is cut off at 7 Å in both phases. No larger or smaller molecule was tried in the vapour. Every method shares rev-vdW-DF2's harmonic vibrations. The crystal has no thermal expansion or disorder, which overstates the entropy of sublimation and the pressure. The gas is ideal, with one conformer and any mirror image. Above its melting point the real pressure is the liquid's, which is lower. The vibrations come from finite differences, of 0.007 Å in the gas and 0.007 Å in the crystal, in a cell of 130 atoms at one k-point, with Phonopy and no dipole–dipole correction. Imaginary modes count as real, and none as under 8 cm⁻¹. By our own approximation, each group that can turn has a weak further spring, so that its entropy tends to a free rotor's and doesn't grow without limit.", "known_errors": ["In a check against measurements, rev-vdW-DF2 met our marks for enthalpies and temperatures, but missed our mark for changes between like compounds. They're mostly halides, carbonyls, cyclopentadienyls and β-diketonates, with no amide or alkoxide. Some vibrations, single points and gases' shapes were redone after its first scores.", "On 69 measured crystals the enthalpy's mean error was 13% in rev-vdW-DF2, 13% in r²SCAN-D4, 19% in r²SCAN+rVV10 and 11% in PBE0-D4, with biases of +8%, +3%, +17% and +3%. Part of that is the measurements', as two of one compound differ by 13% on average, in the 39 that have several. In rev-vdW-DF2 the change between 92 like pairs was off by 14 kJ/mol (81% of its mean size), with the right sign in 40 of the 53 changes of 10 kJ/mol or more.", "On 29, the kelvins at which a measured pressure is reached were off by 8%, 12%, 8% and 12%, in that order of methods, and the pressures by a mean 1.0, 1.6, 1.0 and 1.7 powers of ten. For the 16 metal-organics, hypothetical packings included, log10 of the calculated pressure over the measured one averaged +1.2, +1.9, +0.1 and +2.4, and 9 M(acac)3's entropies of sublimation were 12 to 20% too high, which r²SCAN+rVV10's high enthalpies offset.", "Hypothetical packings were off by 24% in 25 enthalpies and 15% in 6 temperatures, in rev-vdW-DF2. The worst temperature, ZrBr4's, was off by -44%.", "A second DFT program, our DFT code, repeated 44 early crystals' static energies on the same structures. It differed by a mean 1.5% in r²SCAN+rVV10, but was always lower in rev-vdW-DF2: by 4 to 7% for compounds with carbon, and by up to 18% for halides.", "In small crystals, 680 eV (six tested) or finer grids (five) moved the static energies by 0.6% at most. Another 3 Å on the least vacuum and the mesh's least repeat (eleven) moved them by up to 0.3%, or 2% in SbI3. A larger cell for the vibrations moved six crystals' entropies by up to 1.6%, and their lowest optical modes by up to 7%, but in 39 whose first cell had forces of over 0.04 eV/Å it moved the entropy by up to 6%, and in 17 of those a low mode by 10 to 58%. ", "For a random 30 early molecules of over 35 atoms, a longer search of the gas's shapes, from another seed, gained at most 0.6 kJ/mol (0.3% of the static energy). "], "spin": {"net_unpaired_electrons": "0", "about": "No other spin of the crystal's own molecule was calculated."}, "sublimation": [{"change": "Ni(C9H21Si2)2, crystal → Ni(C9H21Si2)2, gas", "static_energy_kJ_per_mol": {"rev-vdW-DF2": 140.8, "r²SCAN-D4": 121.7, "r²SCAN+rVV10": 137.3, "PBE0-D4": 120.4, "range": "20.4 kJ/mol, 16% of their mean size"}, "enthalpy_at_298_K_kJ_per_mol": {"rev-vdW-DF2": 136.0, "r²SCAN-D4": 116.9, "r²SCAN+rVV10": 132.5, "PBE0-D4": 115.6, "range": "20.4 kJ/mol, 16% of their mean size"}, "entropy_at_298_K_and_1_bar_J_per_mol_K": 264, "zero_point_change_kJ_per_mol": -4.0}], "vapour_pressure_over_the_crystal": {"°C": [25, 100, 150, 200], "log10_Pa": {"r²SCAN-D4": [-1.7, 2.4, 4.3, 5.8], "r²SCAN+rVV10": [-4.4, 0.2, 2.4, 4.1], "PBE0-D4": [-1.5, 2.6, 4.5, 5.9]}, "K_at_which_it_is_133_Pa_(1_Torr)": {"rev-vdW-DF2": 428, "r²SCAN-D4": 367, "r²SCAN+rVV10": 417, "PBE0-D4": 363, "range": "65 K, 17% of their mean size"}}, "parts_of_the_first_static_energy_kJ_per_mol": {"parting_the_rigid_molecules_in_rev-vdW-DF2": 142.9, "their_relaxing_in_the_gas_in_rev-vdW-DF2": -2.1, "the_D4_term_of_r²SCAN-D4": 89.1, "the_D4_term_of_PBE0-D4": 142.2}, "in_rev-vdW-DF2": {"mean_bonds_Å": {"measured": {"Ni–C": 2.019}, "relaxed_crystal": {"Ni–C": 2.013}, "gas": {"Ni–C": 2.012}}, "crystal": {"density_g_per_cm3": 1.16, "short_contacts_between_molecules_Å": {"H···H": 2.22, "C···H": 2.92, "Si···H": 3.57}, "lowest_optical_modes_at_Γ_cm-1": "31 33 36 47 49 52 53 55 55 59 60 64", "space_group": "C2/c", "hall_symbol": "-C 2yc", "cell_Å_and_degrees": [10.881, 18.918, 12.283, 90.0, 103.395, 90.0], "fractional_sites": "Ni 0.5000 0.0947 0.2500; Si 0.2632 0.0011 0.1440; Si 0.5018 0.2371 0.0611; C 0.1694 0.0752 0.1878; C 0.7790 0.4276 0.2494; C 0.6736 0.4659 0.0038; C 0.4160 0.3172 0.0963; C 0.6762 0.2427 0.1261; C 0.4802 0.2316 0.9043; C 0.4703 0.0876 0.0860; C 0.4262 0.0251 0.1291; C 0.4312 0.1564 0.1107; H 0.2194 0.0991 0.2675; H 0.0789 0.0539 0.1997; H 0.1468 0.1175 0.1249; H 0.8163 0.4463 0.3357; H 0.8419 0.3852 0.2329; H 0.6858 0.4037 0.2460; H 0.7227 0.4202 0.9775; H 0.5780 0.4483 0.0077; H 0.1635 0.0065 0.9379; H 0.4614 0.3666 0.0782; H 0.4140 0.3180 0.1854; H 0.3171 0.3183 0.0478; H 0.7266 0.1966 0.1030; H 0.6955 0.2444 0.2182; H 0.7181 0.2903 0.0974; H 0.5277 0.1844 0.8806; H 0.5201 0.2781 0.8707; H 0.3795 0.2278 0.8616; H 0.5544 0.0832 0.0509; H 0.9818 0.4776 0.1212; H 0.3354 0.1615 0.1249"}, "gas": {"Ni(C9H21Si2)2": {"search": "The learned potential OrbMol-v2 relaxed 56 shaken starts, with any groups turned, and no other isomer tried. DFT relaxed the shape that it has in the crystal's start, and the potential's lowest. They ended within 0.3 kJ/mol.", "ligand_atoms_at_bonding_distance": "Ni has 6 C", "dipole_D": 0.39, "symmetry_within_0.3_Å": {"symmetry_number": 2, "is_chiral": true}, "lowest_modes_cm-1": "10 12 30 32 44 55 60 65 69 84 86 112", "structure_Å": "Ni 0.030 0.076 -0.373; Si -2.123 1.682 -2.015; Si 0.282 1.727 2.775; Si 2.462 -0.833 -2.155; Si -0.654 -2.659 1.806; C -3.278 0.547 -1.051; C -2.048 1.083 -3.799; C -2.835 3.429 -1.969; C -0.889 1.083 4.101; C 1.983 0.931 2.915; C 0.489 3.585 3.033; C 3.417 -0.199 -0.658; C 2.646 0.414 -3.553; C 3.213 -2.482 -2.681; C 0.276 -2.619 3.442; C -2.381 -1.927 1.978; C -0.840 -4.465 1.286; C 0.129 2.021 -0.077; C -0.051 -1.827 -0.875; C -0.350 1.763 -1.392; C -0.468 1.449 1.079; C 0.618 -1.094 -1.895; C 0.341 -1.768 0.489; H -2.882 -0.478 -0.982; H -4.252 0.500 -1.566; H -3.465 0.905 -0.026; H -1.737 0.028 -3.859; H -1.335 1.677 -4.393; H -3.036 1.167 -4.281; H -2.226 4.123 -2.570; H -3.864 3.451 -2.363; H -2.858 3.813 -0.937; H -0.475 1.268 5.106; H -1.086 0.005 4.014; H -1.858 1.606 4.043; H 2.680 1.363 2.179; H 1.945 -0.154 2.738; H 2.414 1.100 3.916; H 1.153 4.025 2.271; H 0.924 3.804 4.022; H -0.481 4.105 2.968; H 2.983 0.731 -0.259; H 4.458 0.014 -0.957; H 3.454 -0.933 0.163; H 2.315 1.419 -3.246; H 2.053 0.121 -4.434; H 3.699 0.493 -3.870; H 4.291 -2.382 -2.888; H 2.727 -2.869 -3.591; H 3.088 -3.238 -1.889; H -0.284 -3.166 4.218; H 0.450 -1.599 3.813; H 1.258 -3.108 3.336; H -2.941 -2.017 1.033; H -2.351 -0.860 2.244; H -2.956 -2.458 2.754; H -1.364 -4.552 0.320; H -1.416 -5.037 2.031; H 0.144 -4.949 1.175; H 1.130 2.468 0.026; H -1.042 -2.247 -1.111; H 0.346 2.065 -2.190; H -1.551 1.258 1.041; H 0.064 -1.040 -2.845; H 1.410 -1.612 0.698"}}}, "doubts": ["Some of these results are doubtful; see the notes after them."], "notes_on_the_results": {"doubts": ["Free Ni(C9H21Si2)2 has 2 modes under 15 cm⁻¹ in size. Unless it's only a group's turning, such a mode swings too far in the harmonic model, and each may overstate the pressure two to four times."]}, "run_times": ["r²SCAN single point on a molecule, to choose its spin, in VASP (65 atoms): 122 s on 16 vCPUs (AMD EPYC).", "rev-vdW-DF2 relaxation of a crystal and its cell in VASP (130 atoms): 412 s on 16 vCPUs (AMD EPYC).", "rev-vdW-DF2 force constants of a crystal by finite differences in VASP (130 atoms): 7,066 s on 16 vCPUs (AMD EPYC).", "phonons and free energies from the force constants, in Phonopy (130 atoms): 6 s on 4 vCPUs (AMD EPYC).", "single points on a crystal, up to r²SCAN+rVV10, in VASP (130 atoms): 1,932 s on 16 vCPUs (AMD EPYC).", "single points on a crystal, up to PBE0, in VASP (130 atoms): 28,569 s on 32 vCPUs (AMD EPYC).", "rev-vdW-DF2 single point on a molecule in its crystal's shape, in VASP (65 atoms): 328 s on 16 vCPUs (Intel Xeon).", "a search of a molecule's shapes, with the learned potential OrbMol-v2 (65 atoms): 246 s on 8 vCPUs (AMD EPYC).", "rev-vdW-DF2 relaxation of a molecule in VASP, 2 runs (65 atoms): 1,281 to 1,499 s each on 16 vCPUs (AMD EPYC).", "rev-vdW-DF2 force constants of a molecule by finite differences in VASP, 7 runs (65 atoms): 1,869 to 2,978 s each on 16 vCPUs (AMD EPYC, Intel Xeon).", "single points on a molecule, up to r²SCAN+rVV10, in VASP (65 atoms): 872 s on 16 vCPUs (AMD EPYC).", "single points on a molecule, up to PBE0, in VASP (65 atoms): 761 s on 16 vCPUs (AMD EPYC)."]}